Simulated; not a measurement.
{"formula": "RbKIn2O2", "space_group": "Cm", "property": "relaxed structure and formation energy", "method": {"name": "r²SCAN", "program": "dft", "known_error": "On oxides and halides in our tests, it missed measured formation enthalpies by 0.07 eV per atom and volumes by 1% on average. Its competing phases and elements may have used any of our builds. Put on one zero, their energies agreed within 0.13 meV per atom in nine of ten, but about one magnetic run in fifty ended in another state."}, "notes": ["A learned potential took the relaxation's first steps, and DFT finished it. No distortion of lower symmetry was looked for, except any that an order of spins or orbitals brings, so the crystal may be unstable against one.", "The hull is built from a list of measured and predicted phases of these elements, in the same method. Most of those were relaxed by a learned potential and then loosely by DFT, which in a few left the potential's cell as it was.", "A label such as In1 counts that element's sites, in the structure's order.", "The formation energy is relative to bcc Rb, bcc K, tetragonal In and O₂ molecules.", "Our list of phases has no other structure of this formula, so none was compared.", "The gap of an oxide of Zn, Cd, In or tetravalent Sn in r²SCAN is often half the real one."], "values": {"formation_energy_eV_per_atom": -1.247, "energy_above_hull_meV_per_atom": 45, "cohesive_energy_eV_per_atom": 3.26, "band_gap_eV": 0.83, "gap_is_direct": false, "least_direct_gap_eV": 1.49, "density_g_per_cm3": 4.44, "volume_Å3_per_atom": 24.08, "magnetic_order": "none", "dimensions_of_bonding": 3, "is_polar": true, "nearest_neighbours_Å": {"In–O": 2.21, "K–O": 2.76, "Rb–O": 2.86}, "neighbours": {"Rb": "3 O (2 at 2.86 and 1 at 3.03 Å) [RbO₃, with angles of 76 and 93°]", "K": "3 O (2 at 2.76 and 1 at 3.00 Å) [KO₃, with angles of 79 and 95°]", "In1": "3 O (1 at 2.21 and 2 at 2.30 Å) [InO₃ trigonal pyramid]", "In2": "3 O (1 at 2.22 and 2 at 2.28 Å) [distorted InO₃ trigonal pyramid]", "O1": "3 In (1 at 2.21 and 2 at 2.28 Å), 2 Rb at 2.86 Å and 1 K at 3.00 Å [OIn₃Rb₂K octahedron, angles 76 to 101°]", "O2": "3 In (1 at 2.22 and 2 at 2.30 Å), 2 K at 2.76 Å and 1 Rb at 3.03 Å [OIn₃K₂Rb octahedron, angles 79 to 100°]"}, "shortest_distances_of_other_pairs_Å": {"In–In": 3.32, "Rb–Rb": 3.51, "K–K": 3.51, "K–In": 3.59, "Rb–In": 3.62, "Rb–K": 3.97}, "lowest_mixture_of_other_formulas": [{"formula": "KInO2", "space_group": "R-3m", "share_of_atoms": 0.534, "formation_energy_eV_per_atom": -1.816, "structure_is_from": "the Materials Project"}, {"formula": "Rb2In3", "space_group": "I4/mmm", "share_of_atoms": 0.303, "formation_energy_eV_per_atom": -0.273, "structure_is_from": "the Materials Project"}, {"formula": "Rb8In2O7", "space_group": "P2_1/c", "share_of_atoms": 0.097, "formation_energy_eV_per_atom": -1.464, "structure_is_by_analogy": true}, {"formula": "K5InO4", "space_group": "P-1", "share_of_atoms": 0.066, "formation_energy_eV_per_atom": -1.476, "structure_is_from": "the Materials Project"}], "energy_above_that_mixture_meV_per_atom": 45}, "structure": {"cell": {"a": 13.467, "b": 3.508, "c": 6.362, "beta": 106}, "sites": [["Rb", "2a", 0, 0, 0], ["K", "2a", 0.2371, 0, 0.6796], ["In", "2a", 0.4642, 0, 0.4867], ["In", "2a", 0.7648, 0, 0.1918], ["O", "2a", 0.365, 0, 0.1467], ["O", "2a", 0.8625, 0, 0.5353]], "relaxed_in": "r²SCAN", "before_relaxation": {"source": "a calculated one from the Open Quantum Materials Database", "space_group": "Cm", "cell": {"a": 13.201, "b": 3.571, "c": 6.352, "beta": 106.88}, "sites": [["Rb", "2a", 0, 0, 0], ["K", "2a", 0.2376, 0, 0.6822], ["In", "2a", 0.4704, 0, 0.4864], ["In", "2a", 0.7606, 0, 0.1951], ["O", "2a", 0.3625, 0, 0.1422], ["O", "2a", 0.8663, 0, 0.5413]]}}, "notes_on_the_results": {"notes": ["Through its 3 O, each In shares edges with 2 In, and corners with 2 In (In–O–In 100 to 101°). That count leaves out Rb and K.", "The strongest bonds, judged by their lengths, form a three-dimensional network only if contacts that aren't among the listed neighbours are counted too, of which the shortest is Rb–In at 3.86 Å.", "No moments survive from a start with parallel spins.", "The band gap is indirect, from a point near k = (0, 0.45, 0) to a point near k = (0.77, 0, 0.37). The least direct gap lies at a point near k = (0, 0.47, 0). Here k is in the reciprocal axes of the conventional cell."]}, "run_times": {"relaxation_and_ground_state": ["The learned potential PET-MAD, first guess at the structure, which DFT may not use (6 atoms): 10 s on 4 vCPUs (AMD EPYC).", "r²SCAN single point, 2 runs (6 atoms): 25 s (288 k-points) and 27 s (80 k-points, spin-polarised) on 4 vCPUs (Intel Xeon).", "r²SCAN relaxation (6 atoms, 135 k-points, 7 steps): 36 s on 4 vCPUs (Intel Xeon).", "r²SCAN single point with band energies (6 atoms, 160 k-points, bands at 279 k-points): 9 s on 16 vCPUs (Intel Xeon).", "r²SCAN single point with band energies, 2 runs (6 atoms, 160 k-points): 8 s (bands at 30 k-points) and 18 s (bands at 17 k-points) on 4 vCPUs.", "Together these used 11 vCPU-minutes."]}}